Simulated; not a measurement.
{"formula": "Y3HfIr4", "space_group": "P4/mmm", "property": "relaxed structure and formation energy", "method": {"name": "r²SCAN", "program": "our DFT code", "known_error": "On alloys and other crystals with few anions or none in our tests, it missed measured formation enthalpies by 0.05 eV per atom and volumes by 1.5% on average. Its competing phases and elements may have used any of our builds. Put on one zero, their energies agreed within 0.13 meV per atom in nine of ten, but about one magnetic run in fifty ended in another state."}, "notes": ["A learned potential took the relaxation's first steps, and DFT finished it. No distortion of lower symmetry was looked for, except any that an order of spins or orbitals brings, so the crystal may be unstable against one.", "The values with spin–orbit coupling rest on a further run, with no atom moved. All the others leave it out. In our tests on six compounds, our DFT code and VASP differed by 0.01 eV per atom on average in the coupling's effect on the formation energy.", "The hull is built from a list of measured and predicted phases of these elements, in the same method. Most of those were relaxed by a learned potential and then loosely by DFT, which in a few left the potential's cell as it was.", "In our tests the cohesive energies of 22 transition metals missed by 0.4 eV per atom on average, and a compound carries its elements' errors in proportion.", "The states at the Fermi level are averaged over about 0.1 eV.", "A label such as Y1 counts that element's sites, in the structure's order.", "The formation energy is relative to hcp Y (ferromagnetic in r²SCAN, unlike the real metal; the moments lower that metal by about 40 meV per Y atom), hcp Hf and fcc Ir.", "Our list of phases has no other structure of this formula, so none was compared."], "values": {"formation_energy_eV_per_atom": -0.908, "energy_above_hull_meV_per_atom": 3, "cohesive_energy_eV_per_atom": 6.81, "band_gap_eV": 0.0, "states_at_fermi_level_per_eV_per_atom": 0.39, "unenhanced_sommerfeld_coefficient_mJ_per_K2_per_mol_of_atoms": 0.92, "density_g_per_cm3": 13.05, "volume_Å3_per_atom": 19.31, "magnetic_order": "none", "formation_energy_with_spin_orbit_eV_per_atom": -0.889, "band_gap_with_spin_orbit_eV": 0.0, "states_at_fermi_level_with_spin_orbit_per_eV_per_atom": 0.4, "dimensions_of_bonding": 3, "is_polar": false, "nearest_neighbours_Å": {"Hf–Ir": 2.79, "Y–Ir": 2.93}, "neighbours": {"Y1": "8 Ir at 2.96 Å and 6 Y (4 at 3.30 and 2 at 3.60 Å)", "Y2": "8 Ir (4 at 2.93 and 4 at 3.05 Å), 5 Y (4 at 3.30 and 1 at 3.60 Å) and 1 Hf at 3.51 Å", "Hf": "8 Ir at 2.79 Å, 4 Hf at 3.30 Å and 2 Y at 3.51 Å", "Ir1": "8 Y (4 at 2.93 and 4 at 2.96 Å) and 4 Ir at 3.30 Å", "Ir2": "4 Hf at 2.79 Å, 4 Y at 3.05 Å and 5 Ir (1 at 3.08 and 4 at 3.30 Å)"}, "lowest_mixture_of_other_formulas": [{"formula": "Y4Ir3", "space_group": "R-3m", "share_of_atoms": 0.525, "formation_energy_eV_per_atom": -0.859, "structure_is_from": "Alexandria"}, {"formula": "HfIr", "space_group": "Cmcm", "share_of_atoms": 0.25, "formation_energy_eV_per_atom": -1.053, "structure_is_by_analogy": true}, {"formula": "YIr2", "space_group": "Fd-3m", "share_of_atoms": 0.225, "formation_energy_eV_per_atom": -0.872, "structure_is_from": "the Materials Project"}], "energy_above_that_mixture_meV_per_atom": 3}, "structure": {"cell": {"a": 3.297, "c": 14.21}, "sites": [["Y", "1a", 0, 0, 0], ["Y", "2g", 0, 0, 0.2531], ["Hf", "1b", 0, 0, 0.5], ["Ir", "2h", 0.5, 0.5, 0.1286], ["Ir", "2h", 0.5, 0.5, 0.3918]], "relaxed_in": "r²SCAN", "before_relaxation": {"source": "a calculated one from the Alexandria database", "space_group": "P4/mmm", "cell": {"a": 3.331, "c": 14.137}, "sites": [["Y", "1a", 0, 0, 0], ["Y", "2g", 0, 0, 0.2552], ["Hf", "1b", 0, 0, 0.5], ["Ir", "2h", 0.5, 0.5, 0.1291], ["Ir", "2h", 0.5, 0.5, 0.3918]]}}, "notes_on_the_results": {"notes": ["The relaxed crystal is itself among the listed phases, one from Alexandria.", "Weak moments appear on a coarse mesh of k-points, but not on the finest."]}, "run_times": {"relaxation_and_ground_state": ["The learned potential PET-MAD, first guess at the structure, which DFT may not use (8 atoms): 10 s on 4 vCPUs (AMD EPYC).", "Our DFT code, r²SCAN single point, 9 runs: from 9 s (8 atoms, 256 k-points, light settings) to 39 s (8 atoms, 576 k-points, spin-polarised) on 4 vCPUs, summing to 2.9 min.", "Our DFT code, r²SCAN single point, 3 runs: from 3 s (8 atoms, 576 k-points) to 4 s (16 atoms, 128 k-points, spin-polarised, light settings) on one H100 GPU, summing to 10 s.", "Our DFT code, r²SCAN relaxation, 2 runs (8 atoms, 256 k-points, spin-polarised, 5 steps): 33 to 47 s each on 4 vCPUs (Intel Xeon).", "Our DFT code, r²SCAN single point with band energies (8 atoms, 288 k-points, bands at 162 k-points): 15 s on 4 vCPUs (Intel Xeon 6975P-C).", "Our DFT code, r²SCAN single point with density of states (8 atoms, 162 k-points, 1,296-point k-mesh for the density of states): 9 s on 4 vCPUs (Intel Xeon 6975P-C).", "Our DFT code, r²SCAN+SOC single point with density of states (8 atoms, 162 k-points, 1,296-point k-mesh for the density of states): 31 s on 16 vCPUs (AMD EPYC).", "Together these used 27 vCPU-minutes and 10 s of an H100."]}}